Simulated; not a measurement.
{"formula": "Rb2CdO2", "space_group": "Pbcn", "property": "vacancy", "of": {"defect": "Cd vacancy", "charge": 0}, "method": {"name": "r²SCAN supercell, relaxed in a fixed cell", "program": "dft", "known_error": "In 25 pure metals the vacancy's energy was 0.3 eV from the measured one on average and up to 1.1 eV off, and five vacancies other than O's in compounds with a gap were 0.2 to 1.1 eV too low; no alloy or metallic compound was checked, and of magnetic compounds only two oxides, whose O vacancies were 0.3 and 0.9 eV too high."}, "notes": ["Only the neutral defect was calculated, though in a crystal with a gap a charged one may cost less.", "The remaining notes are on the crystal's structure and ground state.", "The gap of an oxide of Zn, Cd, In or tetravalent Sn in r²SCAN is often half the real one."], "caution": "The crystal's structure or ground state is in some doubt; see the notes after the results.", "values": {"formation_energy_with_its_atom_put_in_its_element_eV": null, "element_as": null, "change_of_net_moment_muB": null}, "structure": {"cell": {"a": 10.598, "b": 6.373, "c": 6.272}, "sites": [["Rb", "8d", 0.1556, 0.1103, 0.0991], ["Cd", "4c", 0, 0.5356, 0.25], ["O", "8d", 0.0959, 0.3112, 0.4825]], "relaxed_in": "r²SCAN", "starting_structure": "a calculated one from the Materials Project"}, "ground_state": {"method": "r²SCAN", "program": "dft", "energy_above_hull_meV_per_atom": 0, "magnetic_order": "none"}, "notes_on_the_results": {"notes": ["Its energy isn't settled. Of the 55 atoms over 5.1 Å away, it moves 1 by more than the 0.5 Å that is allowed. The largest such move is Rb's 0.56 Å, so the supercell may be too small for it, or the crystal unstable. In a supercell of 80 atoms that repeats every 12.5 Å, the calculation gave 3.57 eV for the vacancy, against hcp Cd (space group P6_3/mmc). A lone vacancy's energy in this crystal may be very different, so nothing here counts as a value. A learned potential (PET-OMat) gave DFT its first guess. Four further starting structures for DFT had a new bond between two of the vacancy's anions. Those gave no clearly lower form.", "The remaining notes are on the crystal's structure and ground state.", "Learned potentials relaxed some other structures of this formula and put them higher, and DFT didn't calculate them, so one may still be lower."]}, "run_times": {"this_property": ["The learned potential PET-OMat, relaxations of a supercell with a vacancy (79 atoms, 1 defect position): 67 s on 16 vCPUs (Intel Xeon).", "r²SCAN relaxation in a fixed cell, 10 runs (9 k-points): from 48 s (79 atoms, 5 steps) to 2.8 min (79 atoms, 15 steps) on 16 vCPUs (AMD EPYC), summing to 17 min.", "r²SCAN single point, 20 runs (79 atoms): from 31 s (9 k-points) to 3.5 min (9 k-points, spin-polarised) on 16 vCPUs (AMD EPYC), summing to 27 min.", "r²SCAN single point, 2 runs (20 atoms): 19 s (36 k-points) and 26 s (64 k-points) on 4 vCPUs (AMD EPYC).", "Together these used 12 vCPU-hours.", "Its runs, timed or not, include those on the perfect crystal, but not any shared ones behind its element's energy."]}}